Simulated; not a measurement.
{"formula": "RbCl", "space_group": "Fm-3m", "property": "Seebeck coefficient against doping and temperature", "of": {"carriers": "electrons"}, "method": {"name": "Boltzmann equation at a constant relaxation time, on r²SCAN's bands with spin–orbit coupling and without rVV10", "program": "The DFT code and BoltzTraP2 26.3.1", "known_error": "In our only tests with gaps over 1 eV in r²SCAN, on three oxides and TiCoSb, whose gaps reach 2.2 eV, it fell short of all 14 measured coefficients, typically by a third."}, "notes": ["BoltzTraP2 interpolated the bands from 57 k-points that symmetry leaves distinct, and misses further points near the edges by about 1 meV.", "Each mass is that of one parabolic band with as many electrons and the same conductivity or Seebeck coefficient.", "While one sign of carrier conducts, the coefficient depends on how the relaxation time changes with energy, and not on its length. The second set of values has scattering in proportion to the density of states, which in doped crystals missed measurements by more, nearly always falling short, and sometimes had the wrong sign.", "The highest power factor is sought among the dopings of 10¹⁷ to 10²¹ per cm³ that give the coefficient the carriers' own sign, and leave the Fermi level within 0.5 eV of the gap.", "Doping only moves the Fermi level in the static crystal's bands, which is crude at 10²¹ per cm³. Phonon drag and polarons are left out, and whether the crystal can be so doped or so heated isn't calculated.", "The remaining notes are on the crystal's structure and ground state.", "The gap of a halide in r²SCAN+rVV10 is typically 25 to 35% too narrow, by our tests."], "caution": "Some of these results are doubtful; see the notes after them.", "values": {"net_doping_per_cm3": [1e+18, 1e+19, 1e+20, 1e+21], "seebeck_coefficient_microvolt_per_K": {"300 K": [-385, -196, -60, null], "600 K": [-475, -280, -111, null], "900 K": [-529, -332, -152, null]}, "seebeck_coefficient_with_scattering_by_density_of_states_microvolt_per_K": {"300 K": [-336, -155, -38, null], "600 K": [-427, -234, -77, null], "900 K": [-479, -284, -110, null]}, "conductivity_over_relaxation_time_1e18_per_ohm_m_s": {"300 K": [0.064, 0.64, 6.1, null], "600 K": [0.063, 0.62, 6.0, null], "900 K": [0.061, 0.61, 5.9, null]}, "fermi_level_above_the_conduction_band_bottom_eV": {"300 K": [-0.05, 0.02, 0.17, null], "600 K": [-0.15, -0.03, 0.16, null], "900 K": [-0.28, -0.1, 0.14, null]}, "conductivity_mass_in_electron_masses": {"300 K": [0.44, 0.44, 0.46, null], "600 K": [0.45, 0.45, 0.47, null], "900 K": [0.46, 0.46, 0.48, null]}, "seebeck_mass_in_electron_masses": {"300 K": [0.43, 0.43, 0.44, null], "600 K": [0.43, 0.44, 0.44, null], "900 K": [0.44, 0.44, 0.45, null]}, "highest_power_factor_over_relaxation_time_1e10_W_per_m_K2_s": {"300 K": 2.7, "600 K": 7.6, "900 K": 14}, "doping_at_that_power_factor_per_cm3": {"300 K": 3e+19, "600 K": 7e+19, "900 K": 1e+20}, "seebeck_coefficient_at_that_power_factor_microvolt_per_K": {"300 K": -131, "600 K": -133, "900 K": -134}, "gap_of_these_bands_eV": 5.61}, "structure": {"cell": {"a": 6.547}, "sites": [["Rb", "4a", 0, 0, 0], ["Cl", "4b", 0.5, 0.5, 0.5]], "relaxed_in": "r²SCAN+rVV10", "starting_structure": "a measured one from the Crystallography Open Database"}, "ground_state": {"method": "r²SCAN+rVV10", "program": "dft", "energy_above_hull_meV_per_atom": 0, "magnetic_order": "none"}, "notes_on_the_results": {"notes": ["The bands have a gap of 5.61 eV, against a gap of 5.65 eV without spin–orbit coupling. Without spin–orbit coupling the ground state has a narrower gap, of 5.53 eV, but these bands' own was kept.", "Within 0.3 eV of their bottom, the conduction bands have minima at Γ (one valley).", "A null Seebeck coefficient at one doping is where the Fermi level would lie over 0.5 eV beyond the gap, which wasn't calculated."]}, "run_times": {"this_property": ["r²SCAN single point, 2 runs (2 atoms): 3 s (5×5×5 k-mesh) and 4 s (8×8×8 k-mesh) on 4 vCPUs (AMD EPYC).", "r²SCAN single point with band energies, 2 runs (2 atoms, 5×5×5 k-mesh): 4 s (bands at 47 k-points) and 5 s (bands at 2 k-points) on 4 vCPUs (AMD EPYC).", "r²SCAN+SOC single point with band energies, 3 runs (2 atoms, 5×5×5 k-mesh): from 6 s (bands at 29 k-points) to 9 s (bands at 42 k-points) on 4 vCPUs (Intel Xeon), summing to 21 s.", "BoltzTraP2, band interpolation and Boltzmann transport (2 atoms, 4 bands, 57 irreducible k-points): 5 s on 4 vCPUs (AMD EPYC).", "BoltzTraP2, band interpolation and search for valleys (2 atoms, 4 bands, 57 irreducible k-points): 3 s on 4 vCPUs (AMD EPYC).", "Together these used 3.0 vCPU-minutes."]}}